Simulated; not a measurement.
{"formula": "SiC", "space_group": "P6_3mc", "property": "point defect", "of": {"defect": "interstitial C"}, "method": {"name": "HSE06 supercell at one k-point, with the atoms relaxed from where r²SCAN left them after a search in PBEsol, and corrected for its size, with r²SCAN's changes of energy in a larger supercell of 228 atoms", "program": "VASP 6.6.1, with our DFT code for the band gap and the permittivities, and pydefect 0.10.1 for the correction", "known_error": "This sort of defect wasn't checked systematically, but donors' levels deeper than 0.1 eV were 0.3 eV from measured ones on average, and anion vacancies' 0.5 eV; those tests had no larger supercell and no relaxation in the hybrid."}, "notes": ["Charges from +4 to −2 were calculated, in a supercell of 108 atoms whose images lie 9.2 Å apart. There, at one mean-value k-point, away from Γ, VASP relaxed 62 defect structures with PBEsol, and then, with r²SCAN, the best at each charge that the defect held. A relaxation stops, often at its first step in the second functional, once it is predicted to gain under 4 meV more in the first or 8 meV in the second, and that gain is counted. One that runs out of steps may have up to 50 meV left. The size correction (after Kumagai and Oba) uses a static permittivity of 9.8 to 10.2 by axis.", "Each charge's spin was chosen in PBEsol, at a k-point that splits degenerate levels, so a higher one may be the true one. Only its likeliest places were calculated, so a lower one may have been missed. Only the nearest neighbours are listed, so longer bonds may be left out.", "The remaining notes are on the crystal's structure and ground state.", "The gap in r²SCAN is typically 20 to 30% too narrow, by our tests."], "caution": "Some of these results are doubtful; see the notes after them.", "structure": {"cell": {"a": 3.078, "c": 15.106}, "sites": [["Si", "2a", 0, 0, 0], ["Si", "2b", "1/3", "2/3", 0.1668], ["Si", "2b", "1/3", "2/3", 0.8333], ["C", "2a", 0, 0, 0.3746], ["C", "2b", "1/3", "2/3", 0.0418], ["C", "2b", "1/3", "2/3", 0.7083]], "relaxed_in": "r²SCAN", "starting_structure": "a measured one from the Crystallography Open Database"}, "values": {"host_band_gap_eV": 2.92, "stable_charges": null, "transition_levels": [{"charges": "+2/+1", "above_valence_band_eV": 1.1, "below_conduction_band_eV": 1.82}, {"charges": "+1/0", "above_valence_band_eV": null, "below_conduction_band_eV": null}, {"charges": "0/-1", "above_valence_band_eV": null, "below_conduction_band_eV": null}], "capture_of_a_carrier": {"charge_before": 2, "captures": "electron", "zero_phonon_line_eV": 1.82, "relaxation_energy_eV": 0.53, "mean_phonon_energy_meV": 106, "huang_rhys_factor": 5.1, "classical_barrier_to_nonradiative_capture_eV": 0.77, "emission_peak_if_radiative_eV": 1.28, "emission_width_at_300_K_eV": 0.57}}, "ground_state": {"method": "r²SCAN", "program": "our DFT code", "energy_above_hull_meV_per_atom": 0, "magnetic_order": "none"}, "notes_on_the_results": {"notes": ["VASP then relaxed the perfect cell and seven of the defect's structures in HSE06, on the same lattice. The perfect cell's atoms hardly moved. The valence-band top is the perfect cell's highest level, moved by r²SCAN's step from its k-point to the true top, and the gap of 2.9 eV is HSE06's by our DFT code.", "The study in r²SCAN has these doubts. At a charge of 0 the search has probably missed a triplet, which lay about 0.4 eV lower in other runs of ours on this defect in SiC, so its spin, energy and levels aren't settled. That charge may be the lowest in mid-gap, so the energy there isn't settled. The hybrid started only from its structures, so a level beside a charge of 0 isn't settled here either.", "With r²SCAN, VASP also relaxed the states that are stable or nearly so in a larger supercell, of 228 atoms whose images lie 13.4 Å apart, and corrected them likewise. That changed their energies by −0.17 eV at +2, −0.08 eV at +1, +0.06 eV at 0, −0.27 eV at −1 and −0.44 eV at −2. HSE06 wasn't run in that cell, and its energies at those charges are given the same changes. A still larger cell might move a level by up to as much again, either way.", "As the Fermi level rises through the gap, the defect's charge seems to go from +2 to +1, then 0, then −1. (+2/+1) lies 1.10 eV above the valence-band top and 1.82 eV below the conduction-band bottom. (+1/0) isn't settled, and came out 2.04 eV above the valence-band top and 0.88 eV below the conduction-band bottom. (0/−1) isn't settled, and came out 2.20 eV above the valence-band top and 0.71 eV below the conduction-band bottom.", "Counting from the valence-band top, the study from r²SCAN's energies, in the same gap, has (+2/+1) at 1.16 eV; (+1/0) at 2.13 eV; (0/−1) at 2.26 eV. Not all of that study's levels are settled.", "At a charge of +2, it has 1 C at 1.27 Å. At a charge of +1, with one unpaired electron and 67% of the atoms' spin on two C, it has 1 C at 1.31 Å. At a charge of 0, it has 1 C at 1.37 Å. At a charge of −1, with one unpaired electron and 65% of the atoms' spin on two C, it has 1 C at 1.43 Å, and one C atom has moved 0.8 Å away from it.", "At a charge of +4 it can rearrange, but the best such structure that was found misses being stable by 0.53 eV where it comes nearest: it has 2 C at 1.29 to 1.35 Å, and one Si atom has moved 1.0 Å away from it.", "The defect's own relaxation in HSE06 gained 0.04 eV at +4, 0.01 eV at +3, 0.02 eV at +2, 0.01 eV at +1, 0.00 eV at 0, 0.00 eV at −1 and 0.01 eV at −2.", "At a charge of +2 the defect can capture an electron from the conduction-band bottom, which frees 1.82 eV. The atoms then move, by 1.1 amu^½ Å in mass-weighted distance, and give 0.53 eV to phonons, so the emission peaks at 1.28 eV. Of that relaxation, 0.08 eV is the correction for the cell's size, mostly for the ions' polarisation beyond it. The motion and its forces are only those within the cell. By the forces that set off that motion, the phonons' mean energy is 106 meV, and so the Huang–Rhys factor is 5.1. That makes the band 0.56 eV wide at half its height in the cold, and 0.57 eV at 300 K. The two states' parabolas cross 0.77 eV up, which is the classical barrier to capture without light. Any error in HSE06's gap passes into these energies. Stiff modes rule the phonons' mean energy, so the Huang–Rhys factor is a lower bound. In our one test, HSE06 put the emission of C in GaN 0.6 eV too low.", "HSE06 often makes so wide a gap too narrow, by a few tenths of an eV or, in the widest, by over 2 eV, so levels may lie further from one edge or both than is given, and one just inside the true gap may be missed.", "The remaining notes are on the crystal's structure and ground state.", "One structure of this formula that might lie lower, SiC (a second form in space group R3m, with 98 atoms in its primitive cell), went uncalculated, so the energy above the hull may be too low."]}, "run_times": {"this_property": ["Our DFT code, r²SCAN single point (12 atoms, 128 k-points): 3 s on 4 vCPUs (AMD EPYC).", "Our DFT code, HSE06 single point (12 atoms, 128 k-points): 12 s on 16 vCPUs (AMD EPYC).", "Our DFT code, r²SCAN single point with band energies (12 atoms, 200 k-points, bands at 4 k-points): 6 s on 4 vCPUs (AMD EPYC).", "Our DFT code, r²SCAN DFPT Γ-point phonons, permittivity and Born charges with their ground state (12 atoms, 128 k-points, 128-point k-mesh for the density and further k-points of its own for the field's response): 23 s on 16 vCPUs (AMD EPYC).", "pydefect, finite-size charge corrections, 66 runs: 1 to 5 s each on 4 vCPUs (AMD EPYC), summing to 3.1 min.", "Its runs, timed or not, include those on the perfect crystal, and the semilocal search for the defect's structures."]}}